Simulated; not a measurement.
{"series": "Ions by the loss of Cl from SnFₙCl, in the gas", "what_changes": "the number of F ligands, n", "about": "These values are gathered from the members' own records, and the series may have further members that aren't given here. A pair of members is compared in the methods that have both. The methods disagree on it if two put it in opposite orders, each by more than any stated margin, and it's otherwise too close to tell if one is within that margin. Signs are counted likewise. A percentage is null where the mean size is within the margin. Agreement between methods doesn't show that they're right.", "quantities": [{"quantity": "the threshold at 0 K of dissociative attachment, with the electron on what is lost, in eV", "methods_and_checks": ["A threshold is the least energy that an electron has to bring for the parts at rest, with no barrier or resonance calculated, and a negative one means that the step gives out energy. Single points in PySCF, in a triple-zeta basis with diffuse functions (quadruple zeta for CCSD(T)), on ωB97X-D3(BJ) structures, with a shared spin–orbit shift and, unless the value is vertical, zero-point energy. A member may never have been made. Each ion has the lowest form that any start reached. Other isomers weren't searched for, and may lie lower. Thresholds of attachment aren't checked against measurements."], "members": [{"member": "e⁻ + SnCl → Sn + Cl⁻", "note": "One determinant may give only part of the spin–orbit lowering of the free Sn, so thresholds that produce it may be too high.", "ωB97M-V": 0.3, "PBE0-D3(BJ)": 0.37, "r²SCAN-D4": 0.39, "B2GP-PLYP-D3(BJ)": 0.35, "CCSD(T)": 0.28}, {"member": "e⁻ + SnFCl → SnF + Cl⁻", "ωB97M-V": 0.44, "PBE0-D3(BJ)": 0.51, "r²SCAN-D4": 0.52, "B2GP-PLYP-D3(BJ)": 0.51, "CCSD(T)": 0.5}, {"member": "e⁻ + SnF2Cl → SnF2 + Cl⁻", "ωB97M-V": -2.03, "PBE0-D3(BJ)": -1.87, "r²SCAN-D4": -1.8, "B2GP-PLYP-D3(BJ)": -2.05, "CCSD(T)": -2.03}, {"member": "e⁻ + SnF3Cl → SnF3 + Cl⁻", "ωB97M-V": -0.04, "PBE0-D3(BJ)": -0.03, "r²SCAN-D4": -0.09, "B2GP-PLYP-D3(BJ)": 0.0, "CCSD(T)": 0.11}], "agreement": {"margin": 0.05, "all methods": {"on_each_member's_sign": {"agree": 3, "disagree": 1}, "on_each_pair's_order": {"agree": 6, "disagree": 0}}, "PBE0-D3(BJ) against ωB97M-V": {"on_each_member's_sign": {"agree": 3, "disagree": 0, "too_close_to_tell": 1}, "on_each_pair's_order": {"agree": 6, "disagree": 0}, "mean_difference": 0.0775, "mean_absolute_difference_as_percent_of_the_mean_size": 11.0, "mean_absolute_difference_in_changes_between_members_as_percent_of_their_mean_size": 5.8}, "r²SCAN-D4 against ωB97M-V": {"on_each_member's_sign": {"agree": 3, "disagree": 0, "too_close_to_tell": 1}, "on_each_pair's_order": {"agree": 6, "disagree": 0}, "mean_difference": 0.0875, "mean_absolute_difference_as_percent_of_the_mean_size": 16.0, "mean_absolute_difference_in_changes_between_members_as_percent_of_their_mean_size": 11.0}, "B2GP-PLYP-D3(BJ) against ωB97M-V": {"on_each_member's_sign": {"agree": 3, "disagree": 0, "too_close_to_tell": 1}, "on_each_pair's_order": {"agree": 6, "disagree": 0}, "mean_difference": 0.035, "mean_absolute_difference_as_percent_of_the_mean_size": 6.4, "mean_absolute_difference_in_changes_between_members_as_percent_of_their_mean_size": 3.6}, "CCSD(T) against ωB97M-V": {"on_each_member's_sign": {"agree": 3, "disagree": 0, "too_close_to_tell": 1}, "on_each_pair's_order": {"agree": 6, "disagree": 0}, "mean_difference": 0.0475, "mean_absolute_difference_as_percent_of_the_mean_size": 8.2, "mean_absolute_difference_in_changes_between_members_as_percent_of_their_mean_size": 7.4}}}, {"quantity": "the threshold at 0 K of dissociative ionisation, in eV", "methods_and_checks": ["A threshold is the least energy that an electron has to bring for the parts at rest, with no barrier or resonance calculated, and a negative one means that the step gives out energy. Single points in PySCF, in a triple-zeta basis with diffuse functions (quadruple zeta for CCSD(T)), on ωB97X-D3(BJ) structures, with a shared spin–orbit shift and, unless the value is vertical, zero-point energy. A member may never have been made. Each ion has the lowest form that any start reached. Other isomers weren't searched for, and may lie lower. The check that follows covers only the members that are marked as within it. On 16 measured thresholds of dissociative ionisation (of halomethanes, three hydrides and three carbonyls), ωB97M-V is off by a mean of 0.25 eV (2.1%), which passes the limit of 3% that was set beforehand, as do its trends."], "members": [{"member": "e⁻ + SnCl → Sn⁺ + Cl + 2 e⁻", "ωB97M-V": 10.92, "PBE0-D3(BJ)": 11.04, "r²SCAN-D4": 11.21, "B2GP-PLYP-D3(BJ)": 10.92, "CCSD(T)": 10.94}, {"member": "e⁻ + SnFCl → SnF⁺ + Cl + 2 e⁻", "ωB97M-V": 11.26, "PBE0-D3(BJ)": 11.31, "r²SCAN-D4": 11.43, "B2GP-PLYP-D3(BJ)": 11.23, "CCSD(T)": 11.26}, {"member": "e⁻ + SnF2Cl → SnF2⁺ + Cl + 2 e⁻", "ωB97M-V": 12.61, "PBE0-D3(BJ)": 12.6, "r²SCAN-D4": 12.66, "B2GP-PLYP-D3(BJ)": 12.59, "CCSD(T)": 12.65}, {"member": "e⁻ + SnF3Cl → SnF3⁺ + Cl + 2 e⁻", "ωB97M-V": 13.69, "PBE0-D3(BJ)": 13.65, "r²SCAN-D4": 13.69, "B2GP-PLYP-D3(BJ)": 13.67, "CCSD(T)": 13.72}], "agreement": {"margin": 0.05, "all methods": {"on_each_member's_sign": {"agree": 4, "disagree": 0}, "on_each_pair's_order": {"agree": 6, "disagree": 0}}, "PBE0-D3(BJ) against ωB97M-V": {"on_each_member's_sign": {"agree": 4, "disagree": 0}, "on_each_pair's_order": {"agree": 6, "disagree": 0}, "mean_difference": 0.03, "mean_absolute_difference_as_percent_of_the_mean_size": 0.5, "mean_absolute_difference_in_changes_between_members_as_percent_of_their_mean_size": 5.6}, "r²SCAN-D4 against ωB97M-V": {"on_each_member's_sign": {"agree": 4, "disagree": 0}, "on_each_pair's_order": {"agree": 6, "disagree": 0}, "mean_difference": 0.128, "mean_absolute_difference_as_percent_of_the_mean_size": 1.1, "mean_absolute_difference_in_changes_between_members_as_percent_of_their_mean_size": 10.2}, "B2GP-PLYP-D3(BJ) against ωB97M-V": {"on_each_member's_sign": {"agree": 4, "disagree": 0}, "on_each_pair's_order": {"agree": 6, "disagree": 0}, "mean_difference": -0.0175, "mean_absolute_difference_as_percent_of_the_mean_size": 0.1, "mean_absolute_difference_in_changes_between_members_as_percent_of_their_mean_size": 0.9}, "CCSD(T) against ωB97M-V": {"on_each_member's_sign": {"agree": 4, "disagree": 0}, "on_each_pair's_order": {"agree": 6, "disagree": 0}, "mean_difference": 0.0225, "mean_absolute_difference_as_percent_of_the_mean_size": 0.2, "mean_absolute_difference_in_changes_between_members_as_percent_of_their_mean_size": 1.3}}}, {"quantity": "the threshold at 0 K of dissociative attachment, with the electron on what remains, in eV", "methods_and_checks": ["A threshold is the least energy that an electron has to bring for the parts at rest, with no barrier or resonance calculated, and a negative one means that the step gives out energy. Single points in PySCF, in a triple-zeta basis with diffuse functions (quadruple zeta for CCSD(T)), on ωB97X-D3(BJ) structures, with a shared spin–orbit shift and, unless the value is vertical, zero-point energy. A member may never have been made. Each ion has the lowest form that any start reached. Other isomers weren't searched for, and may lie lower. Thresholds of attachment aren't checked against measurements."], "members": [{"member": "e⁻ + SnCl → Sn⁻ + Cl", "ωB97M-V": 2.77, "PBE0-D3(BJ)": 2.64, "r²SCAN-D4": 2.6, "B2GP-PLYP-D3(BJ)": 2.73, "CCSD(T)": 2.57}, {"member": "e⁻ + SnFCl → SnF⁻ + Cl", "ωB97M-V": 2.98, "PBE0-D3(BJ)": 2.87, "r²SCAN-D4": 2.87, "B2GP-PLYP-D3(BJ)": 2.97, "CCSD(T)": 2.9}, {"member": "e⁻ + SnF2Cl → SnF2⁻ + Cl", "ωB97M-V": 0.5, "PBE0-D3(BJ)": 0.53, "r²SCAN-D4": 0.62, "B2GP-PLYP-D3(BJ)": 0.41, "CCSD(T)": 0.44}, {"member": "e⁻ + SnF3Cl → SnF3⁻ + Cl", "ωB97M-V": -0.59, "PBE0-D3(BJ)": -0.53, "r²SCAN-D4": -0.49, "B2GP-PLYP-D3(BJ)": -0.68, "CCSD(T)": -0.55}], "agreement": {"margin": 0.05, "all methods": {"on_each_member's_sign": {"agree": 4, "disagree": 0}, "on_each_pair's_order": {"agree": 6, "disagree": 0}}, "PBE0-D3(BJ) against ωB97M-V": {"on_each_member's_sign": {"agree": 4, "disagree": 0}, "on_each_pair's_order": {"agree": 6, "disagree": 0}, "mean_difference": -0.0375, "mean_absolute_difference_as_percent_of_the_mean_size": 4.8, "mean_absolute_difference_in_changes_between_members_as_percent_of_their_mean_size": 5.5}, "r²SCAN-D4 against ωB97M-V": {"on_each_member's_sign": {"agree": 4, "disagree": 0}, "on_each_pair's_order": {"agree": 6, "disagree": 0}, "mean_difference": -0.015, "mean_absolute_difference_as_percent_of_the_mean_size": 7.3, "mean_absolute_difference_in_changes_between_members_as_percent_of_their_mean_size": 8.3}, "B2GP-PLYP-D3(BJ) against ωB97M-V": {"on_each_member's_sign": {"agree": 4, "disagree": 0}, "on_each_pair's_order": {"agree": 6, "disagree": 0}, "mean_difference": -0.0575, "mean_absolute_difference_as_percent_of_the_mean_size": 3.4, "mean_absolute_difference_in_changes_between_members_as_percent_of_their_mean_size": 2.2}, "CCSD(T) against ωB97M-V": {"on_each_member's_sign": {"agree": 4, "disagree": 0}, "on_each_pair's_order": {"agree": 6, "disagree": 0}, "mean_difference": -0.075, "mean_absolute_difference_as_percent_of_the_mean_size": 5.6, "mean_absolute_difference_in_changes_between_members_as_percent_of_their_mean_size": 5.7}}}]}